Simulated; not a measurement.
{"formula": "LaY3Cu4", "space_group": "P4/mmm", "property": "orbital make-up of the electronic states", "method": {"name": "r²SCAN, with Löwdin's projections of the states", "program": "our DFT code", "known_error": "In our tests on 61 crystals, our DFT code and VASP agreed within 0.05 eV on a centre and 1 point on a share nine times in ten, but another choice of orbitals often changes a share by 10 to 60% of itself, and typically moves a centre by 0.1 eV, or by 0.3 for an early metal's d and 0.7 for a metal's p."}, "notes": ["Our DFT code projects the states on free atoms' orbitals, made orthogonal by Löwdin's method, and our own script averages over energy, so counts and shares are approximate.", "A shell's centre is the mean energy of the middle 80% of its filled states, over all its element's atoms, and its marks are the means around their 10% and 90% points. Its count includes its share of the bonds, so a formally empty shell has one too.", "Energies are from the Fermi level, and states are counted down to −12 eV, or −17 for La 5d and Y 4d. A shell may have gaps between its marks, so its centre is a mean and needn't be a level. Weight in a distant band can pull a mark far out, and the centre too.", "Densities of states are of both spins, and are converged to about 5%, except beside narrow peaks and in dips. Those at the Fermi level are averaged over about 0.1 eV, so beside a steep edge they take in its tail.", "The rest of the states lies in shells that aren't named, such as most elements' outer s, or in no orbital, as between the atoms. Most metals' empty p shells aren't projected on, so their neighbours' counts and shares take in part of that weight.", "The d shells of La and Y are wide enough to take in part of the neighbours' states, so their weight in the filled states and at the Fermi level can be too high.", "The f shell of La is empty in the free atom, so its count is mixed in from other states, and its weight in the filled states and at the Fermi level depends much on the projection."], "structure": {"cell": {"a": 4.965, "c": 7.016}, "sites": [["La", "1a", 0, 0, 0], ["Y", "1b", 0, 0, 0.5], ["Y", "1c", 0.5, 0.5, 0], ["Y", "1d", 0.5, 0.5, 0.5], ["Cu", "4i", 0, 0.5, 0.2644]], "relaxed_in": "r²SCAN", "starting_structure": "a calculated one from the Alexandria database"}, "values": {"filled_shells": {"La 5d": {"electrons_per_atom": 2.6, "centre_eV": -2.0, "lower_mark_eV": -4.0, "upper_mark_eV": -0.3}, "La 4f": {"electrons_per_atom": 0.2, "centre_eV": -1.45, "lower_mark_eV": -3.3, "upper_mark_eV": -0.2}, "Y 4d": {"electrons_per_atom": 2.2, "centre_eV": -1.94, "lower_mark_eV": -4.0, "upper_mark_eV": -0.3}, "Cu 3d": {"electrons_per_atom": 9.7, "centre_eV": -3.12, "lower_mark_eV": -3.5, "upper_mark_eV": -2.7}}, "states_at_the_fermi_level_per_eV_per_atom": 0.59, "mean_states_per_eV_per_atom_in_ranges_from_the_fermi_level": {"−1.5 to 0 eV": 0.6, "−0.3 to 0 eV": 0.65, "0 to 0.3 eV": 0.6, "0 to 1.5 eV": 0.74}, "shares_at_the_fermi_level_percent": {"Y 4d": 47, "La 5d": 17, "Cu 3d": 8, "La 4f": 3, "the rest": 26}, "states_at_the_fermi_level_per_eV_per_atom_of_its_element": {"La 5d": 0.79, "La 4f": 0.12, "Y 4d": 0.74, "Cu 3d": 0.094}}, "ground_state": {"method": "r²SCAN", "program": "our DFT code", "energy_above_hull_meV_per_atom": 41, "magnetic_order": "none"}, "notes_on_the_results": {"notes": ["Within 1.5 eV of the Fermi level the density of states, per eV and atom and averaged over about 0.1 eV, is highest (1.38) at +0.75 eV. It stays above half of that from +0.33 to +0.97 eV. Within 1.5 eV of the Fermi level it is lowest (0.12) at +1.20 eV."]}, "run_times": {"this_property": ["Our DFT code, r²SCAN single point with density of states (8 atoms, 245 k-points, 1,690-point k-mesh for the density of states): 14 s on 16 vCPUs (AMD EPYC)."]}}